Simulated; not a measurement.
{"formula": "Sr2ScPt7P3", "space_group": "I-4m2", "property": "Bader charges", "method": {"name": "r²SCAN, with Bader's analysis of the density", "program": "our DFT code", "known_error": "In our tests on over 100 crystals, our DFT code's and VASP's mean charges of an element differed by 0.01 e in the median, and by about 0.3 e at most, in perchlorates, where our DFT code's match a calculation with all the electrons."}, "notes": ["Sites are numbered by element in the order of the structure's list, and are given only where an element's atoms differ by 0.05 e or more.", "A Bader charge is not an oxidation state: in a salt it's usually smaller, and in an alloy it also counts how the atoms share the space.", "Our own script averages the atoms' charges, and gives any maximum of the density on a bond between two like atoms of a non-metal or metalloid to those atoms.", "Electrons between the atoms, as in an electride, count as an atom's unless the density has a maximum there.", "The values leave out spin–orbit coupling."], "values": {"mean_charges_e": {"Sr": 1.42, "Sc": 1.75, "Pt": -0.58, "P": -0.18}, "charges_of_unlike_sites_e": {"Pt1": -0.61, "Pt2": -0.7, "Pt3": -0.51, "Pt4": -0.51, "P1": -0.29, "P2": -0.13}, "mean_basin_volumes_Å3": {"Sr": 15.9, "Sc": 9.4, "Pt": 20.4, "P": 15.4}}, "structure": {"cell": {"a": 4.108, "c": 27.289}, "sites": [["Sr", "4e", 0, 0, 0.1661], ["Sc", "2a", 0, 0, 0], ["Pt", "2b", 0, 0, 0.5], ["Pt", "4e", 0, 0, 0.293], ["Pt", "4f", 0, 0.5, 0.0712], ["Pt", "4f", 0, 0.5, 0.5726], ["P", "2c", 0, 0.5, 0.25], ["P", "4e", 0, 0, 0.3793]], "relaxed_in": "r²SCAN", "starting_structure": "a calculated one, made by putting other elements into a structure from the Materials Project or the Crystallography Open Database and relaxing it with the learned potential PET-OMat"}, "ground_state": {"method": "r²SCAN", "program": "our DFT code", "energy_above_hull_meV_per_atom": 0, "magnetic_order": "none"}, "run_times": {"this_property": ["Our DFT code, r²SCAN single point with Bader charges (13 atoms, 400 k-points): 40 s on 4 vCPUs (AMD EPYC)."]}}